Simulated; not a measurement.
{"formula": "BaInSn", "space_group": "Imm2", "property": "optical response and colour of a metal", "method": {"name": "r²SCAN", "program": "dft", "known_error": "In our tests on 21 metals, its reflectance near 633 nm missed the measured one by 4 percentage points in the median, but by 19 to 28 in copper, TiN and AuAl₂, and in an earlier test by 38 in VN."}, "notes": ["The spectrum is that of independent particles, without local fields or spin–orbit coupling. The free electrons' damping isn't calculated, but taken as 0.1 eV. The transitions between bands are smeared by 0.1 eV, and their lifetimes, which would smooth peaks and dips, are left out.", "A reflectance is a flat surface's at normal incidence, and the colour is that of its mirror reflection in daylight. They and ε are means over polarisations. The film is free-standing and has that mean ε, and the sunlight is AM1.5G. The sphere is far smaller than the wavelength, and a value for a range is a mean over photon energy. The dip is the lowest clear local minimum from 390 to 750 nm, and its place is only rough."], "caution": "Some of these results are doubtful; see the notes after them.", "values": {"unscreened_plasma_energy_of_free_electrons_eV": null, "polarisation_of_plasmon_and_onset": "none, as they are those of the mean ε", "lowest_plasmon_eV": null, "interband_onset_eV": null, "reflectance_percent": {"450 nm": 51, "550 nm": 50, "633 nm": 50, "650 nm": 50}, "permittivity_at_633_nm": {"ε1": 5.8, "ε2": 22}, "dip_in_reflectance": {"wavelength_nm": 690, "reflectance_percent": 49}, "interband_ε2": {"0.5 eV": 20, "0.75 eV": 19, "1 eV": 19, "1.25 eV": 25, "1.5 eV": 27, "2 eV": 21, "3 eV": 15, "5 eV": 5.4}, "colour_CIELAB": {"L*": 76, "a*": 1, "b*": -2, "C*": 2}, "sunlight_absorbed_by_an_opaque_piece_percent": 48, "daylight_through_a_10_nm_film_percent": 22, "width_of_hyperbolic_range_eV": 0.0, "absorption_of_a_small_sphere_in_water_um2_per_um3": {"400 to 700 nm": 14, "700 to 1350 nm": 4.3}, "mean_interband_ε2_from_800_to_2500_nm": 23}, "structure": {"cell": {"a": 4.891, "b": 10.005, "c": 8.531}, "sites": [["Ba", "2a", 0, 0, 0], ["Ba", "2b", 0, 0.5, 0.049], ["In", "4d", 0, 0.1859, 0.3472], ["Sn", "4d", 0, 0.249, 0.6813]], "relaxed_in": "r²SCAN", "starting_structure": "a calculated one from the Alexandria database"}, "ground_state": {"method": "r²SCAN", "program": "dft", "energy_above_hull_meV_per_atom": 31, "magnetic_order": "none"}, "notes_on_the_results": {"notes": ["In this method it is a semimetal, whose few free carriers depend on how the Fermi level is smeared. Their plasma energy comes out about 1.4 eV (1.6 along a, 1.2 along b and 1.4 along c), which is too rough to count as a value, and the plasmon gets none either.", "Up to 8 eV, the mean ε₂ of the transitions between bands has a local peak of 30 at 1.4 eV. It is already over 1 at 0.3 eV, the lowest energy that is looked at, so no onset is given.", "At 633 nm, by axis, ε is 7.4 + 30i along a, 2.6 + 11i along b and 7.2 + 24i along c. Depending on the polarisation, it reflects 57% along a, 40% along b and 53% along c, a contrast of 17 points.", "The absorption of a small sphere of it in water has no strong, clear peak between 0.5 and 5 eV, but rises to 102 μm² per μm³ by 5 eV. The sphere's plasmon needs ε₁ near −3.5 and a small ε₂.", "From 3.58 eV to 4.81 eV, ε₁ is negative for one polarisation and positive for another, and that is the widest of several such stretches. But to count as hyperbolic it has to be larger in size than ε₂ in both, and no such range is 0.05 eV wide. Within that stretch it comes nearest at 4.28 eV, where ε is −4.8 + 6.3i along a, 1.3 + 7.2i along b and −5.6 + 6.2i along c.", "The remaining notes are on the crystal's structure and ground state.", "The crystal lies 31 meV per atom above another structure of this formula, one from OQMD in space group P6_3/mmc."]}, "run_times": {"this_property": ["r²SCAN single point with independent-particle optics (6 atoms, 375 k-points, 104 bands, k·p interpolation between the k-points): 2.9 min on 4 vCPUs (Intel Xeon)."]}}